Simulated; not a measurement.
{"formula": "Sr4V2O4(Se2O5)(SeO3)4", "space_group": "Fdd2", "property": "the gap and the moments in a hybrid functional", "method": {"name": "a hybrid functional, starting from the crystal as relaxed in r²SCAN", "program": "dft", "settings": {"hybrid": "r2SCAN0"}, "run_in": "r²SCAN0", "as_run": ["The DFT code calculated the crystal as relaxed in r²SCAN, with no atom moved, in r²SCAN0, which has 25% exact exchange at every range, with the rest of exchange and correlation from r²SCAN."], "in_general": "Bands and any moments are made self-consistent in the hybrid from the ground state's magnetic order, with atoms held and without spin–orbit coupling. The less a crystal screens, the more exact exchange it needs. In our tests against 125 nonmagnetic solids' measured gaps, HSE06 was mostly nearer where PBE0 gave under 5 eV, which averaged 0.5 too wide. PBE0 was nearer above. Beyond 6.5 eV both fell short. The DFT code gives the levels and the moments, and our own scripts find the band edges among them."}, "notes": ["The DFT code calculated the crystal as relaxed in r²SCAN, with no atom moved, in r²SCAN0, which has 25% exact exchange at every range, with the rest of exchange and correlation from r²SCAN."], "structure": {"cell": {"a": 12.15, "b": 25.342, "c": 12.896}, "sites": [["Sr", "16b", 0.1076, 0.2142, 0], ["Sr", "16b", 0.1209, 0.3775, 0.9769], ["V", "16b", 0.1072, 0.1303, 0.2554], ["Se", "16b", 0.0992, 0.0617, 0.9579], ["Se", "16b", 0.1082, 0.4497, 0.7235], ["Se", "16b", 0.1233, 0.0235, 0.507], ["O", "8a", 0, 0, 0.44], ["O", "16b", 0.0156, 0.4236, 0.5312], ["O", "16b", 0.0339, 0.4056, 0.7978], ["O", "16b", 0.0388, 0.2131, 0.5551], ["O", "16b", 0.0474, 0.0524, 0.8367], ["O", "16b", 0.0585, 0.165, 0.1596], ["O", "16b", 0.0696, 0.0504, 0.6146], ["O", "16b", 0.0703, 0.1546, 0.3978], ["O", "16b", 0.0768, 0.2166, 0.802], ["O", "16b", 0.0808, 0.3279, 0.46], ["O", "16b", 0.0871, 0.3706, 0.1891]], "relaxed_in": "r²SCAN", "starting_structure": "a measured one from the Crystallography Open Database"}, "values": {"band_gap_by_r²SCAN0_in_eV": 5.1}, "notes_on_the_results": {"notes": ["Band gap (r²SCAN0): 5.10 eV, direct, at Γ. The conduction bands are as low at the zone-boundary point k = (1, 0, 0), to within 0.01 eV. r²SCAN's own gap is 3.00 eV, and direct. Here k is in the reciprocal axes of the conventional cell."]}, "run_times": {"this_calculation": ["r²SCAN0 single point with band energies (66 atoms, 9 k-points, bands at 4 k-points): 2.7 min on 32 vCPUs (Intel Xeon)."]}}